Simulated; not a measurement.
{"formula": "FeZrSbO6", "space_group": "P312", "property": "band gap and magnetic moments under pressure", "method": {"name": "r²SCAN+U (U = 2.5 eV on Fe), from cells of slightly less and more volume with the shape and atoms relaxed, at 0 K", "program": "dft", "known_error": "In our tests of r²SCAN on nine mostly stiff crystals without moments, the gap's dE/d ln V was on average 1.0 eV from the measured one and its dE/dP 7 meV per GPa, though a soft crystal's error per GPa can be many times that, and those tests say nothing of a magnet's slopes."}, "notes": ["The slopes leave out spin–orbit coupling, which can change them.", "The remaining notes are on the crystal's structure and ground state.", "In our tests on oxides, the gap in r²SCAN with a U missed measured ones by 0.5 eV on average, and was about as often too wide as too narrow.", "r²SCAN+U can choose the wrong magnetic order, or give one to a crystal that really has none."], "caution": "Some of these results are doubtful; see the notes after them.", "structure": {"cell": {"a": 5.119, "c": 4.589}, "sites": [["Fe", "1a", 0, 0, 0], ["Zr", "1d", "1/3", "2/3", 0.5], ["Sb", "1e", "2/3", "1/3", 0], ["O", "6l", 0.3395, 0.011, 0.2357]], "relaxed_in": "r²SCAN+U (U = 2.5 eV on Fe)", "starting_structure": "a calculated one, made by putting other elements into a structure from the Materials Project or the Crystallography Open Database and relaxing it with the learned potential PET-OMat"}, "values": {"gap_slope_with_pressure_meV_per_GPa": -0.3, "gap_slope_with_log_volume_eV": 0.05, "least_direct_gap_slope_with_log_volume_eV": 0.08, "log_moment_slope_with_log_volume": 0.04, "hydrostatic_bulk_modulus_GPa": 204}, "ground_state": {"method": "r²SCAN+U", "program": "dft", "energy_above_hull_meV_per_atom": 53, "band_gap_eV": 2.58, "band_gap_with_spin_orbit_eV": 2.55, "magnetic_order": "antiferromagnetic"}, "notes_on_the_results": {"notes": ["With 2% less and more volume (steps of 0.02 in ln V), and the shape and atoms relaxed, in the same magnetic order, the pressure changes by +4.25 and −3.91 GPa, which is a bulk modulus of 204 GPa. Each 1% of volume changes a by 0.26% and c by 0.48%.", "The r²SCAN+U gap changes by −3 meV when squeezed and by −1 meV when stretched, so dE/d ln V is 0.05 eV and dE/dP is −0.3 meV per GPa. The two sides differ, so that slope is rough.", "The least direct gap changes by −4 meV when squeezed and by −1 meV when stretched, so its dE/d ln V is 0.08 eV and its dE/dP is −0.4 meV per GPa. The two sides differ, so that slope is rough.", "The integral of the spin density's size, which is 0.55 μB per atom, changes by −0.08% when squeezed and by +0.08% when stretched, so d ln m/d ln V is 0.04.", "A slope of under 1 eV in the volume is within the method's error, so even its sign is unsure."]}, "run_times": {"this_property": ["r²SCAN+U relaxation in a fixed cell, 5 runs (18 atoms, 256 k-points, spin-polarised): from 21 s (1 step) to 35 s (4 steps) on 16 vCPUs (AMD EPYC), summing to 2.2 min.", "r²SCAN+U single point with band energies, 3 runs (18 atoms, 256 k-points, bands at 28 k-points, spin-polarised): 19 to 21 s each on 16 vCPUs (AMD EPYC), summing to 60 s.", "Together these used 52 vCPU-minutes."]}}